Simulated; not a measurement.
{"formula": "CrCu3Au12", "space_group": "P4/mmm", "property": "magnetocrystalline anisotropy and orbital moments", "method": {"name": "r²SCAN with spin–orbit coupling, in the projected form, by second variation, summed by tetrahedra", "program": "dft", "known_error": "On 20 ferromagnetic metals in our tests, given their measured structures and orders, it had the measured easy direction for 16 and the anisotropy constant within a factor of two for 10, but another order can reverse its sign. r²SCAN has no unique form for spins that can tilt. On 60 random magnets with small cells, in the DFT code but with smearing, older PAW data and coarser k-meshes, the spin–orbit part in its multicollinear form, which we trust less, differed from the projected form's by a median of 21%, and had the other sign for 6. In the projected form, second variation came within 10% of self-consistent runs for 56 of the 58 of those that had both."}, "notes": ["These values belong to the calculated collinear order, which may well not be the real one, and another order would have others.", "With so heavy an element, second variation can be a third off a self-consistent result.", "The anisotropy is for 0 K, and includes the dipolar energy. We haven't tested the orbital moments against measurements.", "An element's sites are numbered as they come in the structure.", "The remaining notes are on the crystal's structure and ground state.", "r²SCAN puts the magnetic metals Cr, Fe and Co too low in energy beside many of their compounds, so one that has been made can seem unstable, most of all where that element is among its competing phases.", "r²SCAN can give a metal moments that are too large, or that the real one lacks, and can choose the wrong order."], "caution": "The crystal's structure or ground state is in some doubt; see the notes after the results.", "values": {"anisotropy_constant_MJ_per_m3": 0.26, "anisotropy_energy_meV_per_magnetic_atom": 0.43, "easy_axis": "c", "direction_is_clear_of_the_k_point_error": true, "spin_magnetisation_T": 0.19, "orbital_moments_μB": {"spins along c": {"Cr": -0.032, "Cu2": 0.002, "Au1": 0.008, "Au4": 0.014}, "spins along a": {"Cr": -0.028, "Cu2": 0.002, "Au1": 0.014, "Au4": 0.009}}}, "structure": {"cell": {"a": 4.041, "c": 16.022}, "sites": [["Cr", "1a", 0, 0, 0], ["Cu", "1b", 0, 0, 0.5], ["Cu", "2g", 0, 0, 0.2533], ["Au", "1c", 0.5, 0.5, 0], ["Au", "1d", 0.5, 0.5, 0.5], ["Au", "2h", 0.5, 0.5, 0.2526], ["Au", "4i", 0, 0.5, 0.1286], ["Au", "4i", 0, 0.5, 0.3764]], "relaxed_in": "r²SCAN", "starting_structure": "a calculated one from the Alexandria database"}, "ground_state": {"method": "r²SCAN", "program": "dft", "energy_above_hull_meV_per_atom": 23, "magnetic_order": "ferromagnetic", "kind_of_order_is_decided_in_this_method": false}, "notes_on_the_results": {"notes": ["Spin–orbit coupling is added to the collinear state by second variation. In r²SCAN the spin moments within atomic spheres are Cr 3.86, Au1 0.06, Au4 0.04 μB.", "The easy axis is c. Spins at right angles to it, along a, cost 0.43 meV per magnetic atom more, so K = 0.262 MJ/m³, to within about 0.031 from the k-points and how they are summed.", "In meV per magnetic atom, the energy along a less that along c is made of +0.42 from spin–orbit coupling in second variation with smearing, +0.09 from removing the smearing and −0.08 from the dipolar fields between the atoms (without a sample's shape). Half the change in each element's spin–orbit energy is Cr −0.04, Cu +0.03, Au +0.35. That splits what two elements cause together equally between them, and would add up to the first part if second order were exact.", "Orbital moments are means over a site's atoms, projected on orthogonalised (Löwdin) atomic orbitals, in second variation, and positive where parallel to the atom's spin.", "The anisotropy field 2|K|/M would be 3.46 T and the hardness 3.02, but no field, magnetic hardness or energy product is given as a value where μ₀M is under 0.2 T.", "The dipolar part is summed over the spin density of the run without spin–orbit coupling. It leaves out each atom's field on itself, taking an atom to be all the points that lie nearest to it.", "In its projected form, r²SCAN sees the spin density only along the direction that is being tested, so a tilt of the spins away from that direction has no exchange field.", "The finest k-mesh has 1,944 points. The directions' energies are summed on it by tetrahedra, which have no smearing but converge more slowly with the k-mesh. The density, the spin and orbital moments and the elements' shares have a Gaussian smearing of 0.1 eV. The PAW data and the cutoff, of 528 eV, are the defaults of the DFT code.", "The remaining notes are on the crystal's structure and ground state.", "The magnetic order is undecided, since the lowest states are too close to rank with confidence."]}, "run_times": {"this_property": ["r²SCAN single point (16 atoms, 243 k-points, spin-polarised): 46 s on 8 vCPUs (Intel Xeon).", "NumPy and SciPy, dipolar sum over the spin density: 9 s on 8 vCPUs (Intel Xeon).", "r²SCAN single point with force-theorem magnetic anisotropy, continued from the converged state (16 atoms, 243 k-points, 1,944-point k-mesh for the non-self-consistent bands, spin-polarised): 11 min on 8 vCPUs (Intel Xeon).", "Together these used 95 vCPU-minutes."]}}